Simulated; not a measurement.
{"formula": "Ba2YPuO6", "space_group": "I4/m", "property": "magnetic ground state among collinear orders", "method": {"name": "r²SCAN+U (U = 1 eV on Pu)", "program": "dft", "known_error": "Our tests don't give its error for the magnetic order of a compound of Np or Pu, and it can choose the wrong order, or give one to a crystal that really has none."}, "notes": ["The moments are spins alone, and a site's is that within a sphere whose radius is about 0.4 of its atom's shortest bond.", "A label such as O2 counts that element's sites, in the structure's order.", "The values with spin–orbit coupling rest on a further run, with no atom moved and the spins started along c. All the others leave it out. A small change in an actinide's spin doesn't show that the coupling matters little.", "The moments on plutonium are the spins alone, without the orbital moment, which opposes the spin and is usually as large or larger. The real moments on plutonium, and their order, may be quite different, or they may vanish."], "caution": "Some of these results are doubtful; see the notes after them.", "values": {"magnetic_order": "antiferromagnetic", "kind_of_order_is_decided_in_this_method": true, "net_moment_μB_per_formula_unit": 0.0, "site_moments_μB": {"Pu": [2.77, -2.77], "O2": [0.03, -0.03]}, "with_spin_orbit": {"sizes_of_spin_moments_μB": {"Pu": 2.59}}, "without_it_on_the_same_k_points": {"sizes_of_spin_moments_μB": {"Pu": 2.77}}, "list_of_orders": [{"order": "the ground state's order (spins opposed in half of the Pu–Pu pairs at 6.09 Å and half at 6.15 Å)", "energy_meV_per_magnetic_atom": -1.8}, {"order": "spins opposed in none of the Pu–Pu pairs at 6.09 Å and all at 6.15 Å", "energy_meV_per_magnetic_atom": -0.8}, {"order": "parallel spins", "energy_meV_per_magnetic_atom": 0}, {"order": "spins opposed in all of the Pu–Pu pairs at 6.09 Å and half at 6.15 Å", "energy_meV_per_magnetic_atom": 0.1}]}, "structure": {"cell": {"a": 6.093, "c": 8.771}, "sites": [["Ba", "4d", 0, 0.5, 0.25], ["Y", "2a", 0, 0, 0], ["Pu", "2b", 0, 0, 0.5], ["O", "4e", 0, 0, 0.2558], ["O", "8h", 0.2074, 0.3059, 0]], "relaxed_in": "r²SCAN+U (U = 1 eV on Pu)", "starting_structure": "a calculated one from the Alexandria database"}, "ground_state": {"method": "r²SCAN+U", "program": "dft", "energy_above_hull_meV_per_atom": 0}, "notes_on_the_results": {"notes": ["By their coarse meshes of k-points, the list's energies can be several meV off.", "Learned potentials relaxed some other structures of this formula and put them higher, and DFT didn't calculate them, so one may still be lower.", "Spins are opposed in half of the Pu–Pu pairs at 6.09 Å and in half at 6.15 Å. The spins form alternating (101) layers, 5.0 Å apart. With its spins parallel, the net moment is 3.00 μB per formula unit, which counts the spin outside the spheres too.", "This is the lowest state found from five collinear starts. The list's distances and energies, per Pu, are from rougher runs with fewer k-points, on the structure relaxed from parallel spins. With the full k-points, and relaxed only where that promised a gain, this state lies 1.7 meV per Pu below parallel spins. Relaxing this order promised next to no gain, so its structure is the one to which the parallel start relaxed. The list leaves out the state without moments, which lies at +2294.", "The electrons with a U may settle in several states, and this is the lowest that a search found in this cell. A run that starts from free atoms' orbitals, with high parallel spins, ends instead in a metal. That lies 61 meV per atom above the lowest state that a search of the orbitals finds, with both on a starting guess that a learned potential had relaxed and DFT hadn't."]}}